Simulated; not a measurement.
{"formula": "Na3Mn3CrS8", "space_group": "R-3m", "property": "magnetic ground state among collinear orders", "method": {"name": "r²SCAN", "program": "dft", "known_error": "On metals of V to Ni other than oxides and halides in our tests, it told rightly whether a magnet has a net moment or is an antiferromagnet in 82 of 96, made strong magnets' net moments 14% too large on average, and gave moments to 13 of 22 that have no magnetic order. Its competing phases and elements may have used any of our builds. Put on one zero, their energies agreed within 0.13 meV per atom in nine of ten, but about one magnetic run in fifty ended in another state."}, "notes": ["The moments are spins alone, and a site's is that within a sphere whose radius is about 0.4 of its atom's shortest bond.", "A label such as S1 counts that element's sites, in the structure's order.", "The polarisation is averaged over about 0.1 eV.", "Without a U, r²SCAN can turn an insulating sulfide or selenide with moments into a metal, as r²SCAN did GaV₄S₈ in our tests, though most such metals had no gap in HSE06 either.", "r²SCAN can give a metal moments that are too large, or that the real one lacks, and can choose the wrong order."], "caution": "Some of these results are doubtful; see the notes after them.", "values": {"magnetic_order": "ferromagnetic", "kind_of_order_is_decided_in_this_method": true, "net_moment_μB_per_formula_unit": 14.0, "magnetisation_T": 0.57, "site_moments_μB": {"Mn": 3.61, "Cr": 2.75, "S1": -0.04, "S2": -0.09}, "spin_polarisation_at_fermi_level_percent": 100, "whole_band_gap_of_the_insulating_spin_eV": 1.56, "list_of_orders": [{"order": "parallel spins", "energy_meV_per_magnetic_atom": 0}, {"order": "spins opposed in none of the Mn–Mn pairs at 3.53 Å, none of the Cr–Mn pairs at 3.53 Å and all of the Mn–Mn pairs at 6.95 Å", "energy_meV_per_magnetic_atom": 6.1}, {"order": "spins opposed in 2/3 of the Mn–Mn pairs at 3.53 Å, 1/3 of the Cr–Mn pairs at 3.53 Å and 2/3 of the Mn–Mn pairs at 6.95 Å", "energy_meV_per_magnetic_atom": 17.1}, {"order": "Cr opposed to Mn (spins opposed in none of the Mn–Mn pairs at 3.53 Å, all of the Cr–Mn pairs at 3.53 Å and none of the Mn–Mn pairs at 6.95 Å)", "energy_meV_per_magnetic_atom": 22}]}, "structure": {"cell": {"a": 7.051, "c": 19.925}, "sites": [["Na", "9d", 0.5, 0, 0.5], ["Mn", "9e", 0.5, 0, 0], ["Cr", "3a", 0, 0, 0], ["S", "6c", 0, 0, 0.2637], ["S", "18h", 0.1671, 0.8329, 0.0652]], "relaxed_in": "r²SCAN", "starting_structure": "a calculated one from the Alexandria database"}, "ground_state": {"method": "r²SCAN", "program": "dft", "energy_above_hull_meV_per_atom": 26}, "notes_on_the_results": {"notes": ["By their coarse meshes of k-points, the list's energies can be several meV off.", "This is the lowest state found from ten collinear starts. The list's distances and energies, per Mn or Cr atom, are from rougher runs with fewer k-points, on the structure relaxed from parallel spins. With the full k-points, and relaxed only where that promised a gain, the best other state lies 6.7 meV per Mn or Cr atom higher. The list leaves out further states, from +22 up.", "It is a half-metal, with its gap in the minority spin."]}}